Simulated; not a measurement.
{"formula": "PdPtTe3", "space_group": "R-3", "property": "band gap", "method": {"name": "HSE06, without phonons or spin–orbit coupling, but for the values that name the coupling", "program": "dft", "known_error": "In our tests HSE06 closed several narrow gaps, of up to 0.3 eV, and an optical one of 0.75 eV. A zero can also be false where the real crystal has a lower symmetry."}, "notes": ["The calculation keeps the crystal's symmetry, so it could miss a gap that needs orbitals or charges to order, or atoms to pair."], "values": {"band_gap_eV": 0.0, "band_gap_with_spin_orbit_eV": 0.0}, "structure": {"cell": {"a": 6.915, "c": 17.88}, "sites": [["Pd", "6c", 0, 0, 0.1481], ["Pt", "6c", 0, 0, 0.3471], ["Te", "18f", 0.0056, 0.3056, 0.2499]], "relaxed_in": "r²SCAN+rVV10", "starting_structure": "a calculated one from the Alexandria database"}, "ground_state": {"method": "r²SCAN+rVV10", "program": "dft", "energy_above_hull_meV_per_atom": 98, "band_gap_eV": 0.0, "band_gap_with_spin_orbit_eV": 0.0, "magnetic_order": "none"}, "notes_on_the_results": {"notes": ["When HSE06 is made self-consistent with spin–orbit coupling, there is still no gap."]}, "run_times": {"this_property": ["HSE06 single point with band energies (10 atoms, 4×4×4 k-mesh, bands at 11 k-points): 36 s on 16 vCPUs (Intel Xeon).", "HSE06 single point (10 atoms, 4×4×4 k-mesh): 31 s on 16 vCPUs (Intel Xeon).", "r²SCAN+SOC single point with band energies (10 atoms, 5×5×5 k-mesh, with a search for the band edges over many further k-points): 44 s on 16 vCPUs (Intel Xeon).", "HSE06+SOC single point with band energies (10 atoms, 4×4×4 k-mesh, bands at 3 k-points): 6.6 min on 32 vCPUs (Intel Xeon).", "r²SCAN single point (10 atoms, 50 k-points): 10 s on 4 vCPUs (Intel Xeon).", "r²SCAN single point (10 atoms, 7×7×7 k-mesh): 10 s on 16 vCPUs (Intel Xeon).", "r²SCAN single point with band energies (10 atoms, 6×6×6 k-mesh, bands at 172 k-points): 18 s on 16 vCPUs (Intel Xeon).", "Together these used 4.1 vCPU-hours."]}}